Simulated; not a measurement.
{"formula": "Na3Ca2UO6", "space_group": "C2/m", "property": "refractive index and optical absorption", "method": {"name": "r²SCAN+U by independent particles, moved to HSE06's gap, without excitons, local fields, phonons or spin–orbit coupling", "program": "dft", "known_error": "We have no test on magnets, and in our tests on 54 other crystals with direct gaps over 1.2 eV, it missed the refractive index measured below the gap by 3% on average."}, "notes": ["In a magnet one shift for all transitions is crude, and those within an ion's own shell, which colour many such crystals, are missing. With uranium, spin–orbit coupling could lower the edge by anything from almost nothing to about 1.2 eV, and no value from this spectrum is corrected for that. If p, d or f levels of uranium form a band edge, spin–orbit coupling mixes them, which can brighten a weak or forbidden transition, though not one that parity forbids, and can shrink the spread between polarisations. r²SCAN+U misplaces the f levels of uranium, so the transitions from or to them are unreliable.", "Spin–orbit coupling, which is left out, splits a partly filled f shell, and may change the gap and this spectrum markedly.", "The onsets share the error of HSE06's gap. We have no test on such magnets, and in our tests on four magnetic dioxides of actinides HSE06 missed the measured gap by 0.3 eV on average.", "Coordinates of k are in the reciprocal axes of the conventional cell.", "The remaining notes are on the crystal's structure and ground state.", "The ground state's moments on uranium are the spins alone, without the orbital moments that spin–orbit coupling brings. The real moments on uranium, and their order, may be quite different, or they may vanish.", "In our tests on UO₂, CeO₂ and CeF₃, the gap in r²SCAN+U was about 1 to 3 eV too narrow (against the measured gaps in Chen and Kaltsoyannis, J. Phys. Chem. C 126, 11426, 2022; Lukens et al., Chemical Science, 2023; and Itoh et al., Journal of Luminescence, 2009).", "With spin–orbit coupling a gap in r²SCAN+U is usually too narrow, so it needn't be nearer the real one than the gap without.", "r²SCAN+U can choose the wrong magnetic order, or give one to a crystal that really has none."], "caution": "Some of these results are doubtful; see the notes after them.", "structure": {"cell": {"a": 5.91, "b": 10.232, "c": 5.827, "beta": 109.95}, "sites": [["Na", "2a", 0, 0, 0], ["Na", "4g", 0, 0.3308, 0], ["Ca", "4h", 0, 0.1667, 0.5], ["U", "2d", 0, 0.5, 0.5], ["O", "4i", 0.2638, 0, 0.7122], ["O", "8j", 0.2271, 0.3454, 0.7179]], "relaxed_in": "r²SCAN+U (U = 1 eV on uranium)", "starting_structure": "a calculated one from the Alexandria database"}, "values": {"refractive_index_at_long_wavelengths": 1.81, "electronic_permittivity": 3.27, "refractive_index_at_589_nm": 1.84, "refractive_index_at_589_nm_by_polarisation": {"perpendicular to the ab plane": 1.79, "along b": 1.86, "along a": 1.87}, "birefringence_at_long_wavelengths": 0.073, "birefringence_at_589_nm": 0.078, "abbe_number": 38, "onset_of_direct_absorption_at_1_per_μm_eV": 4.15, "onset_above_band_gap_eV": 0.1, "onset_of_direct_absorption_at_10_per_μm_eV": 5.84, "direct_absorption_at_589_nm_per_μm": 0, "efficiency_of_an_ideal_solar_cell_0.5_μm_thick_by_direct_absorption_percent": 0.0}, "ground_state": {"method": "r²SCAN+U", "program": "dft", "energy_above_hull_meV_per_atom": 0, "magnetic_order": "ferromagnetic", "kind_of_order_is_decided_in_this_method": false}, "notes_on_the_results": {"notes": ["Every transition is moved up by 1.19 eV, which makes the least direct gap 4.05 eV, as in HSE06. That is also its band gap, to within 0.02 eV.", "The transition across r²SCAN+U's least direct gap, at the zone-boundary point k = (0, 1, 0), is forbidden or nearly so: its Kane energy 2|p|²/m is under 0.01 eV. No transition at that point up to 3.0 eV higher has a mean Kane energy of 1 eV.", "Some polarisation reaches 1 per μm at 4.13 eV, but from 4.34 to 5.67 eV none does, and only at 5.70 eV do they all. The first polarisation lies along b and the last nearly perpendicular to the ab plane, 90° apart. In between, the strongest absorption falls back to 0.00 per μm, at 4.74 eV.", "Up to 11 eV, the mean ε₂, smoothed by 0.1 eV, has peaks of 3.2 at 6.4 eV and 4.2 at 8.0 eV.", "A weaker band lies below the main absorption, and the onset at 1 per μm may be either's.", "The remaining notes are on the crystal's structure and ground state.", "The magnetic order is undecided, since the lowest states are too close to rank with confidence."]}, "run_times": {"this_property": ["HSE06 single point with band energies, 2 runs (12 atoms, 36 k-points, bands at 5 k-points, spin-polarised): 54 to 76 s each on 16 vCPUs.", "PBEsol+U single point, 2 runs (12 atoms, 20 k-points, spin-polarised): 10 to 11 s each on 4 vCPUs (AMD EPYC).", "PBEsol+U search for the lowest filling of the orbitals (12 atoms, 20 k-points, spin-polarised, light settings): 56 s on 4 vCPUs (AMD EPYC).", "r²SCAN+U single point with independent-particle optics, 2 runs (12 atoms, 294 k-points, spin-polarised): 45 s (1 k-point for the optics, 42 empty bands) and 5.5 min (59 empty bands, k·p interpolation between the k-points) on 16 vCPUs (Intel Xeon).", "Together these used 2.3 vCPU-hours."]}}